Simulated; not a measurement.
{"formula": "C3H6ClN3O4", "space_group": "Cmc2_1", "property": "orbital make-up of the electronic states", "method": {"name": "r²SCAN+rVV10, with Löwdin's projections of the states", "program": "our DFT code", "known_error": "In our tests on 61 crystals, our DFT code and VASP agreed within 0.05 eV on a centre and 1 point on a share nine times in ten, but another choice of orbitals often changes a share by 10 to 60% of itself, and typically moves a centre by 0.1 eV, or by 0.3 for an early metal's d and 0.7 for a metal's p."}, "notes": ["Our DFT code projects the states on free atoms' orbitals, made orthogonal by Löwdin's method, and our own script averages over energy, so counts and shares are approximate.", "A shell's centre is the mean energy of the middle 80% of its filled states, over all its element's atoms, and its marks are the means around their 10% and 90% points. Its count includes its share of the bonds, so a formally empty shell has one too.", "What a shell has below the lowest energy that is counted, as in the 2s bands of N, O and F, is left out, so its count can be short.", "Energies are from the valence-band top, and states are counted down to −12 eV. A shell may have gaps between its marks, so its centre is a mean and needn't be a level. Weight in a distant band can pull a mark far out, and the centre too.", "The shares of the highest filled and the lowest empty state are means over any states that are degenerate with them. Those within 0.3 eV can differ, since a flatter band nearby can outweigh that state.", "The rest of the states lies in shells that aren't named, such as most elements' outer s, or in no orbital, as between the atoms.", "The remaining notes are on the crystal's structure and ground state.", "In a crystal of molecules, the gap in r²SCAN+rVV10 was typically 35 to 45% narrower than by G₀W₀ in our tests."], "values": {"filled_shells": {"C 2p": {"electrons_per_atom": 2.4, "centre_eV": -5.1, "lower_mark_eV": -8.3, "upper_mark_eV": -2.5}, "H 1s": {"electrons_per_atom": 0.5, "centre_eV": -5.66, "lower_mark_eV": -8.5, "upper_mark_eV": -3.2}, "O 2p": {"electrons_per_atom": 4.3, "centre_eV": -3.64, "lower_mark_eV": -8.4, "upper_mark_eV": -1.3}, "N 2p": {"electrons_per_atom": 2.3, "centre_eV": -7.18, "lower_mark_eV": -8.8, "upper_mark_eV": -4.2}, "Cl 3p": {"electrons_per_atom": 5.7, "centre_eV": -0.25, "lower_mark_eV": -0.6, "upper_mark_eV": -0.1}}, "shares_within_0.3_eV_of_the_valence_band_top_percent": {"Cl 3p": 93, "N 2p": 2, "O 2p": 2, "H 1s": 1, "C 2p": 1, "the rest": 1}, "shares_within_0.3_eV_of_the_conduction_band_bottom_percent": {"O 2p": 54, "N 2p": 37, "C 2p": 3, "H 1s": 1, "the rest": 5}, "shares_of_the_highest_filled_state_percent": {"Cl 3p": 95, "O 2p": 4, "the rest": 1}, "shares_of_the_lowest_empty_state_percent": {"O 2p": 53, "N 2p": 37, "C 2p": 4, "H 1s": 1, "the rest": 4}}, "structure": {"cell": {"a": 6.505, "b": 10.282, "c": 9.842}, "sites": [["C", "4a", 0, 0.247, 0], ["C", "8b", 0.1644, 0.1436, 0.0234], ["H", "4a", 0, 0.0381, 0.5179], ["H", "4a", 0, 0.0424, 0.1748], ["H", "8b", 0.2346, 0.1098, 0.9295], ["H", "8b", 0.2224, 0.3336, 0.6011], ["O", "4a", 0, 0.2354, 0.766], ["O", "4a", 0, 0.4283, 0.855], ["O", "8b", 0.1669, 0.4, 0.1346], ["N", "4a", 0, 0.0507, 0.0701], ["N", "4a", 0, 0.3108, 0.8613], ["N", "4a", 0, 0.3584, 0.1006], ["Cl", "4a", 0, 0.1644, 0.359]], "relaxed_in": "r²SCAN+rVV10", "starting_structure": "a measured one from the Crystallography Open Database"}, "ground_state": {"method": "r²SCAN+rVV10", "program": "our DFT code", "energy_above_hull_meV_per_atom": 590, "magnetic_order": "none"}, "notes_on_the_results": {"notes": ["The remaining notes are on the crystal's structure and ground state.", "Its volume ends 5% smaller than in the measured structure from which it began. The calculation leaves out thermal and zero-point expansion."]}, "run_times": {"this_property": ["Our DFT code, r²SCAN+rVV10 single point with density of states (34 atoms, 75 k-points, 600-point k-mesh for the density of states): 53 s on 16 vCPUs (AMD EPYC)."]}}